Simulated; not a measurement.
{"formula": "NaAg2CuCl5", "space_group": "Cmc2_1", "property": "electric field gradients and quadrupole couplings", "method": {"name": "r²SCAN+U+rVV10 (U = 3 eV on Cu)", "program": "dft", "known_error": "In our tests on 74 crystals, none a known magnet or with a U, 83 quadrupole couplings lay typically 10% from the measured ones, but small ones can be far off, and in four salts with nearly degenerate d orbitals Fe's Mössbauer splittings were mostly 1.6 to 3 times too large."}, "notes": ["The gradients are for atoms at rest. Vzz is the tensor's principal value of largest size. A coupling is the size of eQVzz/h, for the isotope's tabulated quadrupole moment Q (Stone, IAEA, INDC(NDS)-0833, 2021). A site's number counts its element's sites in the structure's order.", "The gradients are those of the magnetic state, whose order, uneven filling of the orbitals or slight distortion can give a site a gradient or an asymmetry that the structure's symmetry forbids. Where it makes a site's atoms differ, the largest is given. An NQR line leaves out the hyperfine field of that order, which would split it.", "The remaining notes are on the crystal's structure and ground state.", "r²SCAN+U+rVV10 can choose the wrong magnetic order, or give one to a crystal that really has none."], "caution": "Some of these results are doubtful; see the notes after them.", "structure": {"cell": {"a": 3.815, "b": 19.948, "c": 11.034}, "sites": [["Na", "4a", 0, 0.1951, 0], ["Ag", "4a", 0, 0.1241, 0.3159], ["Ag", "4a", 0, 0.1749, 0.6508], ["Cu", "4a", 0, 0.446, 0.3821], ["Cl", "4a", 0, 0.0486, -0.0087], ["Cl", "4a", 0, 0.3058, 0.6715], ["Cl", "4a", 0, 0.3369, 0.9882], ["Cl", "4a", 0, 0.3359, 0.3239], ["Cl", "4a", 0, 0.4662, 0.7634]], "relaxed_in": "r²SCAN+U+rVV10 (U = 3 eV on Cu)", "starting_structure": "a calculated one from the Alexandria database"}, "values": {"sites": {"Na": {"Vzz_1e21_V_per_m2": 0.33, "asymmetry": 0.07, "isotope": "23Na", "quadrupole_coupling_size_MHz": 0.824, "highest_NQR_line_MHz": 0.412}, "Ag1": {"Vzz_1e21_V_per_m2": -3.6, "asymmetry": 0.95}, "Ag2": {"Vzz_1e21_V_per_m2": 2.33, "asymmetry": 0.33}, "Cu": {"Vzz_1e21_V_per_m2": -13.3, "asymmetry": 0.43, "Vzz_axis": "at 65° to its shortest bond (to Cl)", "isotope": "63Cu", "quadrupole_coupling_size_MHz": 70.9, "highest_NQR_line_MHz": 36.5}, "Cl1": {"Vzz_1e21_V_per_m2": -10.6, "asymmetry": 0.42, "isotope": "35Cl", "quadrupole_coupling_size_MHz": 21.0, "highest_NQR_line_MHz": 10.8}, "Cl2": {"Vzz_1e21_V_per_m2": 4.11, "asymmetry": 0.79, "isotope": "35Cl", "quadrupole_coupling_size_MHz": 8.11, "highest_NQR_line_MHz": 4.46}, "Cl3": {"Vzz_1e21_V_per_m2": -8.37, "asymmetry": 0.13, "isotope": "35Cl", "quadrupole_coupling_size_MHz": 16.5, "highest_NQR_line_MHz": 8.29}, "Cl4": {"Vzz_1e21_V_per_m2": 5.85, "asymmetry": 0.05, "isotope": "35Cl", "quadrupole_coupling_size_MHz": 11.6, "highest_NQR_line_MHz": 5.78}, "Cl5": {"Vzz_1e21_V_per_m2": 9.29, "asymmetry": 0.01, "isotope": "35Cl", "quadrupole_coupling_size_MHz": 18.4, "highest_NQR_line_MHz": 9.18}}}, "ground_state": {"method": "r²SCAN+U+rVV10", "program": "dft", "energy_above_hull_meV_per_atom": 97, "magnetic_order": "ferromagnetic", "kind_of_order_is_decided_in_this_method": false}, "notes_on_the_results": {"notes": ["By Löwdin's projections, Cu's d orbitals hold 9.51 electrons, and dxy + dx²−y² − (dxz + dyz)/2 − dz² is −0.42, with z along the axis of Vzz. These counts move charge from anions to cations, so they compare only between sites with like neighbours, and to about 0.03 electron. A positive imbalance makes Vzz more positive, but uneven p orbitals, which aren't counted, often outweigh it.", "At Na, Ag1, Ag2, Cl1, Cl2, Cl3, Cl4 and Cl5, a coarser mesh of k-points may change the gradient by up to a quarter, or by 0.04 × 10²¹ V/m² where it is small.", "Where the asymmetry is near 1, Vzz's sign and axis say little.", "The remaining notes are on the crystal's structure and ground state.", "The magnetic order is undecided, since the lowest states are too close to rank with confidence.", "The electrons with a U may settle in several states, and this is the lowest that a search found in this cell.", "The crystal comes out as a metal with its U, which suits insulators: a U favours moments, and an order of charges or orbitals that would open a gap can be missed."]}, "run_times": {"this_property": ["r²SCAN+U+rVV10 single point with electric field gradients, 2 runs (18 atoms, spin-polarised): 5.5 min (240 k-points) and 6.6 min (540 k-points) on 16 vCPUs (Intel Xeon).", "r²SCAN+U+rVV10 single point (18 atoms, 240 k-points, spin-polarised): 3.6 min on 16 vCPUs (Intel Xeon).", "Together these used 4.2 vCPU-hours."]}}